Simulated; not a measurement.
{"material": "amorphous Ge₃₃Sb₁₉Te₄₈", "family": "selector and phase-change alloys", "design": {"base": "Te", "second": "Ge", "second_percent": 33, "third": "Sb", "third_percent": 19, "fourth": null, "fourth_percent": 0}, "nominal_atomic_percent": {"Ge": 33.0, "Sb": 19.0, "Te": 48.0}, "method": "One cell of this glass, which learned potentials quenched from the melt and DFT then relaxed. One cell's values scatter about the glass's. The melts were cooled under a load, which was chosen to bring six trial glasses near their measured densities. So fast a quench leaves more disorder than a real glass has, and the composition may really crystallise or unmix. VASP then calculated the cells in r²SCAN+rVV10 at one k-point, without spin. A cell counts as relaxed if no force is over 0.15 eV/Å. A learned potential proposes how the ions follow a strain or a field, and directions in which it slides are pinned. That can leave one cell's modulus a fifth too high. The moduli are Voigt's averages, an upper bound. Neighbours are counted within 0.4 Å of the sum of their covalent radii but not across four-membered rings, and their means are over the atoms. The mean bond length averages each kind of bond's median. The formation energy is from the elements' crystals and molecules, whose runs had their own cutoff and k-meshes, with no correction. The electrons' responses are plain r²SCAN's. The spectrum is of independent electrons on a finer mesh, with the empty bands raised by HSE06's shift. Tauc's line is fitted where α is 100,000 to 400,000 per cm. The index is at 1550 nm, from that spectrum alone. The index leaves out the defects' absorption, below the Tauc gap or under 0.25 eV in r²SCAN. A nearly gapless cell's index can be a fifth from the others'.", "check_against_measurements": {"summary": "Against measurements on chalcogenide films and glasses, this method's mean error, and its root-mean-square error in a change, were: density 3% low and 4% (32 cases, and 1 with no value); Young's modulus 14% low and 20% (32 cases); index 7% high and 11% (18 cases); dielectric constant κ 4% high and 24% (8 cases, and 2 with no value); Tauc gap 22% low and 29% (27 cases). Over amorphous materials of all sorts, they were 1% high and 2% for 50 bond lengths, and 1% high and 13% for 53 coordination numbers. Between like materials the Tauc gap did no better than predicting no change. There were too few cases to judge dielectric constant κ. No formation energy or thermal conductivity was compared.", "properties": {"density": {"bar": "met", "least_change_taken_as_resolved": "10%"}, "Young's modulus": {"bar": "missed, with an error in a change of 20%, against a bar of 13% and 44% for predicting no change", "least_change_taken_as_resolved": "22%"}, "refractive index": {"bar": "missed, with an error in a change of 11%, against a bar of 3.5% and 22% for predicting no change", "least_change_taken_as_resolved": "13%"}, "mean bond length": {"bar": "missed, with an error in a change of 2.7% among films, against a bar of 2% and 22% for predicting no change", "least_change_taken_as_resolved": "4%"}, "mean coordination number": {"bar": "missed, with an error in a change of 13% (15% among films), against a bar of 10% and 69% for predicting no change", "least_change_taken_as_resolved": "17%"}}, "failed": {"Tauc gap, between like materials": "an error in a change of 29%, against a bar of 9% and 24% for predicting no change"}}, "atoms_in_the_cell": {"Ge": 34, "Sb": 20, "Te": 50}, "density_g_per_cm3": 5.587, "youngs_modulus_gpa": 24.937, "mean_coordination": 2.942, "mean_bond_length_angstrom": 2.762, "formation_energy_ev_per_atom": 0.068, "bulk_modulus_gpa": 21.459, "shear_modulus_gpa": 9.545, "failures": [], "structure_from_the_learned_potential": {"cubic_cell_side_angstrom": 14.852, "positions_angstrom": {"Ge": [[1.796, 3.814, 2.521], [8.188, 5.142, 8.075], [5.086, 11.972, 1.518], [13.096, 8.498, 1.588], [7.796, 13.717, 4.221], [4.919, 2.01, 4.859], [4.884, 10.219, 11.913], [10.589, 8.617, 1.761], [5.855, 5.01, 11.482], [11.989, 9.695, 8.629], [6.676, 14.605, 9.616], [0.151, 2.852, 8.979], [13.945, 9.889, 10.148], [0.931, 4.71, 11.811], [7.208, 0.103, 12.031], [10.503, 8.37, 5.86], [4.533, 13.5, 8.596], [8.521, 13.371, 0.542], [4.774, 8.138, 6.175], [11.918, 1.082, 9.084], [3.362, 6.5, 14.062], [1.329, 4.516, 5.22], [10.013, 1.816, 14.831], [13.384, 4.43, 1.012], [4.201, 12.323, 5.463], [9.534, 7.791, 11.229], [1.369, 8.443, 11.012], [6.077, 4.955, 1.297], [0.454, 13.832, 13.615], [1.929, 5.883, 7.313], [13.748, 3.203, 12.385], [9.621, 9.225, 9.232], [2.365, 9.631, 8.971], [10.157, 10.813, 5.365]], "Sb": [[4.72, 13.214, 13.935], [0.045, 6.515, 1.878], [0.508, 0.464, 5.994], [10.377, 0.616, 4.401], [7.691, 6.489, 4.134], [8.976, 7.0, 0.157], [13.755, 0.868, 2.114], [3.404, 2.466, 9.53], [5.744, 4.368, 6.102], [1.04, 12.943, 11.086], [5.56, 1.13, 13.842], [11.546, 10.468, 13.314], [9.02, 13.664, 8.664], [9.961, 1.474, 7.13], [14.15, 9.851, 14.389], [2.375, 9.14, 2.696], [10.984, 11.144, 2.842], [6.599, 7.63, 1.691], [10.733, 14.418, 10.944], [2.115, 11.98, 2.102]], "Te": [[7.721, 11.576, 5.947], [4.314, 6.122, 4.387], [10.999, 14.127, 0.426], [10.567, 6.815, 3.745], [0.691, 6.725, 13.531], [7.039, 0.774, 6.049], [6.32, 2.406, 9.471], [7.72, 11.243, 1.801], [3.349, 3.658, 12.282], [8.981, 5.331, 10.725], [12.916, 12.03, 11.354], [14.28, 12.358, 0.88], [9.279, 1.748, 12.077], [4.222, 3.117, 1.679], [13.258, 0.638, 13.109], [3.713, 9.004, 0.261], [1.537, 12.28, 4.863], [5.074, 13.894, 3.389], [1.49, 1.169, 3.353], [3.456, 14.586, 10.864], [7.523, 0.914, 1.08], [14.388, 6.355, 4.602], [8.323, 7.867, 7.338], [11.995, 7.959, 12.138], [12.846, 14.136, 4.443], [12.438, 7.519, 7.34], [7.874, 12.621, 13.015], [12.51, 3.522, 9.986], [4.252, 5.251, 8.391], [14.368, 0.133, 9.0], [13.416, 9.96, 3.739], [8.06, 8.833, 13.109], [7.169, 4.4, 13.803], [11.907, 4.549, 13.707], [0.413, 6.101, 9.484], [2.235, 10.8, 12.526], [4.817, 9.943, 4.123], [10.34, 4.262, 6.734], [8.243, 11.224, 9.997], [7.819, 3.915, 3.056], [0.563, 11.431, 8.372], [14.165, 3.06, 6.405], [4.157, 7.513, 11.638], [2.107, 8.452, 6.593], [2.48, 0.011, 0.008], [0.532, 2.936, 0.228], [4.801, 10.593, 9.196], [3.312, 0.995, 6.844], [12.072, 3.017, 2.88], [11.907, 11.798, 7.039]]}}, "structure_relaxed_by_dft": {"cubic_cell_side_angstrom": 14.969, "positions_angstrom": {"Ge": [[1.781, 3.926, 2.668], [8.187, 5.298, 7.992], [5.221, 11.926, 1.568], [13.231, 8.449, 1.663], [7.805, 13.762, 4.212], [4.946, 2.087, 4.906], [4.946, 10.269, 12.037], [10.694, 8.634, 1.758], [5.791, 5.003, 11.534], [12.11, 9.804, 8.65], [6.72, 14.758, 9.677], [0.142, 2.862, 9.415], [14.129, 9.974, 10.157], [0.809, 4.642, 11.602], [7.26, 0.08, 12.096], [10.571, 8.424, 5.871], [4.541, 13.608, 8.805], [8.561, 13.73, 0.562], [4.901, 8.192, 6.188], [11.984, 1.241, 9.007], [3.158, 6.408, 13.925], [1.517, 4.643, 5.371], [9.648, 2.12, 14.863], [13.457, 4.4, 1.139], [4.143, 12.239, 5.492], [9.664, 7.918, 11.256], [1.454, 8.425, 11.069], [6.189, 5.022, 1.256], [0.48, 13.862, 13.906], [2.003, 6.119, 7.368], [13.84, 3.163, 12.772], [9.735, 9.392, 9.275], [2.46, 9.748, 9.044], [10.186, 10.861, 5.341]], "Sb": [[4.665, 13.217, 14.105], [0.086, 6.479, 1.982], [0.552, 0.593, 6.212], [10.483, 0.88, 4.113], [7.775, 6.362, 4.212], [9.102, 7.093, 0.107], [14.018, 0.87, 2.315], [3.399, 2.447, 9.571], [5.754, 4.427, 6.21], [1.029, 13.047, 11.31], [5.414, 1.008, 13.756], [12.033, 10.196, 13.475], [9.111, 13.878, 8.749], [9.864, 1.619, 6.973], [14.59, 9.684, 14.67], [2.5, 8.901, 2.559], [11.108, 11.153, 2.83], [6.762, 7.654, 1.763], [10.861, 14.679, 10.96], [2.136, 11.819, 2.027]], "Te": [[7.74, 11.612, 5.909], [4.37, 6.181, 4.405], [10.952, 14.73, 0.613], [10.62, 6.822, 3.771], [0.452, 6.712, 13.474], [7.046, 0.75, 6.047], [6.329, 2.46, 9.532], [7.943, 11.49, 1.767], [3.315, 3.712, 12.266], [8.879, 5.549, 10.631], [13.082, 12.024, 11.541], [14.36, 12.328, 0.99], [9.271, 1.811, 12.046], [3.958, 3.684, 1.099], [13.439, 0.507, 13.197], [3.946, 8.757, 0.196], [1.552, 12.353, 4.708], [5.133, 13.851, 3.493], [1.624, 1.281, 3.546], [3.495, 14.81, 11.064], [7.139, 0.929, 1.063], [14.61, 6.472, 4.723], [8.328, 8.032, 7.341], [12.202, 7.79, 12.056], [12.739, 14.287, 4.565], [12.483, 7.582, 7.395], [8.086, 12.824, 13.165], [12.599, 3.559, 10.259], [4.294, 5.408, 8.479], [14.479, 0.161, 9.165], [13.437, 9.856, 3.878], [8.234, 8.985, 13.192], [7.223, 4.523, 13.835], [11.738, 4.289, 14.128], [0.317, 6.344, 9.343], [2.273, 10.81, 12.632], [4.872, 9.935, 4.06], [10.286, 4.363, 6.562], [8.437, 11.43, 10.12], [7.814, 3.82, 3.022], [0.665, 11.63, 8.511], [14.515, 3.222, 6.772], [4.203, 7.579, 11.579], [2.249, 8.656, 6.603], [2.516, 14.784, 0.329], [0.48, 2.86, 0.366], [4.916, 10.76, 9.319], [3.384, 0.825, 6.841], [12.517, 3.087, 3.352], [11.961, 11.859, 6.989]]}}, "run_times": ["melt and quench on a learned NEP in LAMMPS, and an anneal on PET-MAD-S 1.6, 6 runs (96 to 104 atoms): 903 to 1,250 s each on 4 vCPUs (AMD EPYC, Intel Xeon).", "r²SCAN+rVV10 relaxation in VASP, 6 runs (96 to 104 atoms): 603 to 1,958 s each on 16 vCPUs (AMD EPYC, Intel Xeon).", "r²SCAN response to a field in VASP, with no result: 3,878 s on 16 vCPUs (Intel Xeon).", "r²SCAN+rVV10 elastic constants in VASP, 6 runs (96 to 104 atoms): 689 to 1,655 s each on 16 vCPUs (AMD EPYC, Intel Xeon).", "HSE06 levels in VASP, 4 runs (96 to 104 atoms): 128 to 210 s each on 16 vCPUs (AMD EPYC, Intel Xeon).", "r²SCAN optical spectrum in VASP, 4 runs (96 to 104 atoms): 410 to 841 s each on 16 vCPUs (AMD EPYC, Intel Xeon).", "r²SCAN response to a field in VASP, 3 runs (96 to 104 atoms): 1,737 to 5,728 s each on 16 vCPUs (AMD EPYC, Intel Xeon).", "r²SCAN+rVV10 force constants in VASP, 3 runs (96 to 104 atoms): 506 to 876 s each on 16 vCPUs (AMD EPYC, Intel Xeon)."]}